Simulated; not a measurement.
{"property": "capture of carriers at a defect's level", "host": "monoclinic ZrO₂", "formula": "ZrO2", "space_group": "P2_1/c", "defect": "Rh on a site of Zr", "symbol": "Rh_Zr", "level": "(-2/-3)", "series": ["Capture at the levels of Rh_Zr in monoclinic ZrO₂", "Capture at the (-2/-3) level of Rh_Zr in monoclinic ZrO₂, alone and with a neighbouring defect", "Capture at the (-2/-3) level of defects on a site of Zr in monoclinic ZrO₂", "Capture at the (-2/-3) level of Rh on a cation's site, in several hosts"], "method": "Every value is calculated by DFT, and not measured, in our plane-wave PAW DFT code. Each is under its method's name: the screened hybrid HSE06; DD-r²SCAN, which is r²SCAN with a share of 1/ε∞ = 0.206 of unscreened exact exchange; the middle-range hybrid HISS; or plain r²SCAN, whose gap is too narrow. The cell has 144 sites, on r²SCAN's lattice, with one mean-value k-point and smooth cutoffs centred on 510 eV (HSE06 and HISS) and 540 eV (DD-r²SCAN and r²SCAN). Each charge's start came from a search of many sites, shapes and spins in r²SCAN and HSE06. HSE06 relaxed those starts. To find two states that a downhill path joins, one charge's structure is then given the other charge and relaxed. Each method relaxed both states at those spins, and followed each along the line through the minima, with closed shells kept unpolarised. Lower electronic states were searched for at both minima's structures, and not at the other points. The points take a looser SCF tolerance than the default, which moved a test's energy by under 0.2 meV. Where the carrier leaves its orbital on the defect, the difference of the two curves is extended as a straight line. Levels have Kumagai and Oba's correction (Phys. Rev. B 89, 195205), and count from that method's own band edges. The ions beyond the cell are added, as a second vibration that a point charge displaces, to the relaxation energies, Huang–Rhys factors, light, barriers and cross-sections. Cross-sections follow Alkauskas, Yan and Van de Walle (Phys. Rev. B 90, 075202), on each method's anharmonic curves. All take HSE06's electron–phonon coupling with the bands within 26 meV of the edge, uncorrected for the cell's charge, and a point charge's Sommerfeld factor at HSE06's harmonic mean mass. That analysis is by our own code. There is no spin–orbit coupling, dispersion term, vibrational entropy or narrowing of the gap by vibrations.", "lab_check": {"result": "This kind missed most of the marks that were set before it was compared with measurements. Only its levels passed. The figures are HSE06's, mostly for Si, Ge and GaN, and no gate oxide or silicon nitride was checked.", "levels": "Passed in HSE06 and DD-r²SCAN, and missed in the other two. 55 of 57 were found, and missed by 0.13 eV on average (10% of the gap), and by up to 0.67. DD-r²SCAN's missed by 0.13, HISS's by 0.18 and r²SCAN's by 0.28. Differences within a host missed by 0.14 eV, which is 90% of their mean size, though those over 0.2 eV had the right sign in 93% of pairs. The only three in oxides (Ga₂O₃ and ZnO) were all about 0.4 eV too shallow (34 to 71% of their depth). HSE06's gaps of GaN and AlN are 8% too narrow, and the other hybrids' 5 to 16% too wide. Oxides' gaps may be further off.", "relaxation_energies": "Missed. 20 were too large by 0.17 eV on average (53% of the measured mean), as an offset and not a factor, and the other hybrids' were larger still. In GaN about 0.07 eV of that comes from how the measured ones are defined. Changes within a host were good to 28%, and those over 0.1 eV had the right sign in 96% of pairs. Ten phonon energies were 37% too low, largely as they leave out the ions beyond the cell.", "light": "Missed. All 16 energies were too low, by 0.45 eV on average (17%; DD-r²SCAN's missed by 12% and HISS's by 11%) and by up to 1.3 in ZnO, though changes over 0.2 eV within a host all had the right sign. Ten widths in GaN were within 11% on average, but their order was unreliable.", "cross_sections": "Missed badly. 30 of 44 got a value. The 16 that release under three times their relaxation energy were off by a median factor of 10, and by up to 10⁵. The other 14 were off by a median factor of about 6,000, and by up to 10¹⁰ or more, nearly all too low, as were all 7 at attractive centres.", "barriers": "Missed. The cross-sections' own had a value for only 11, which missed by 0.02 eV on average, or as much as their size. Of the 16 classical barriers on the curves, 8 were under 0.1 eV, and the rest were 0.12 to 2.3 eV. So a high barrier or a small cross-section here doesn't show that the real capture is slow."}, "known_error": "A random sample, of 69 levels of 25 defects, was repeated in HSE06 in a cell about twice as large, at one k-point. In gaps over 2 eV the levels moved by 0.3% of the gap on average, the relaxation energies by 1.5% of their mean and the barriers by 5% of theirs. In narrower gaps those were 1.3%, 7% and 27%, the last mostly in a few cases. Cross-sections typically moved under twofold, but at worst by over 10⁵ (in Ge). By the later, fuller set of those repeats, about one in nine distances between the minima, and one in seven Huang–Rhys factors, moved by 10% or more. Searching 26 crossings in all coordinates changed their barriers by about 20% of their mean, and lowered 5 by over 0.1 eV. In a small cell, VASP's HSE06 repeated 172 sums of the two relaxation energies to 0.3% of their mean in the wider gaps, and to 0.5% in the narrower. In one more it ended in another electronic state, and was 55% higher. A barrier that rests on an extended curve is rough. Searching 47 defects again, with three times the random moves, found a state that was over 0.1 eV lower at 5 of their 154 stable charges (3%), all in oxides.", "definitions": "Q is the mass-weighted distance along the straight line from the higher charge's minimum (x = 0) to the lower's (x = 1). A charge's relaxation energy is its energy at the other's structure above its own minimum. Its phonon energy is from the cell's curvature along Q about that minimum, and its Huang–Rhys factor counts the phonons in its relaxation. A barrier on the curves is the least classical energy at which the two states meet, with the carrier at its band's edge. Tunnelling or a crossing off the line can make a real activation energy far lower, and a repulsive centre's field adds to it. Marcus's is (released − λ)²/4λ, for the mean relaxation energy λ, where the two are within twofold. A capture is inverted if it releases more than the final charge's relaxation energy. Light's energies are vertical ones, between the level and that band's edge. They're given where they lie in the gap and both charges keep the carrier on the defect, and don't show that it glows. A width is at half height, for a Gaussian. It takes one vibration along the line for all those in the cell, and so is narrower than they would give wherever soft and stiff ones both take part. A cross-section is for direct capture by many phonons alone, into one final structure, and is the coefficient over √(3kT/m), with the density-of-states mass. It leaves out capture through excited or hydrogen-like states, other vibrations, Auger capture and light, so a real one can be far larger. The carrier is taken to be in its band, though many oxides trap holes by themselves. A host's atom between the sites, with an empty site beside it, has sometimes just swung aside by about 1 Å, with its bonds whole. A small v is a vacancy.", "notes_with_values_in_HSE06_unless_they_name_another_method": ["In this host HSE06 traps a hole with no defect, about 0.18 eV from its band's edge. So a defect binds one only by as much as its level is deeper than that.", "Some of these results are doubtful; see the notes after them."], "band_gap_eV": {"HSE06": 5.29, "DD-r²SCAN": 6.01, "HISS": 6.14, "r²SCAN": 4.15}, "level_above_valence_band_eV": {"HSE06": 4.0, "DD-r²SCAN": 4.52, "HISS": 4.86, "r²SCAN": 3.16}, "distance_between_the_minima_u½Å": {"HSE06": 2.39, "DD-r²SCAN": 2.43, "HISS": 2.39, "r²SCAN": 2.32}, "longest_move_of_an_atom_Å": {"HSE06": 0.19, "DD-r²SCAN": 0.2, "HISS": 0.18, "r²SCAN": 0.22}, "part_of_each_relaxation_energy_from_ions_beyond_the_cell_eV": 0.27, "states": [{"charge": -2, "net_spin_μB": 1, "structure_in_HSE06": "One Rh lies 0.83 Å from a 7-fold site of Zr, with 4 O at 1.98 to 2.07 Å.", "relaxation_energy_eV": {"HSE06": 0.91, "DD-r²SCAN": 0.95, "HISS": 0.99, "r²SCAN": 0.83}, "phonon_energy_meV": {"HSE06": 31, "DD-r²SCAN": 31, "HISS": 33, "r²SCAN": 29}, "Huang_Rhys_factor": {"HSE06": 24.0, "DD-r²SCAN": 25.0, "HISS": 25.0, "r²SCAN": 22.0}}, {"charge": -3, "net_spin_μB": 0, "structure_in_HSE06": "One Rh lies 0.91 Å from a 7-fold site of Zr, with 4 O at 1.99 to 2.12 Å and 1 Zr at 2.72 Å.", "relaxation_energy_eV": {"HSE06": 0.88, "DD-r²SCAN": 0.9, "HISS": 0.94, "r²SCAN": 0.79}, "phonon_energy_meV": {"HSE06": 31, "DD-r²SCAN": 31, "HISS": 32, "r²SCAN": 30}, "Huang_Rhys_factor": {"HSE06": 23.0, "DD-r²SCAN": 23.0, "HISS": 24.0, "r²SCAN": 21.0}}], "electron_capture": {"reaction": "Rh_Zr(-2) + e⁻ → Rh_Zr(-3)", "centre": "repulsive", "energy_released_eV": {"HSE06": 1.29, "DD-r²SCAN": 1.49, "HISS": 1.28, "r²SCAN": 1.0}, "barrier_on_the_curves_eV": {"HSE06": 0.06, "DD-r²SCAN": 0.11, "HISS": 0.04, "r²SCAN": 0.02}, "Marcus's_barrier_eV": {"HSE06": 0.04, "DD-r²SCAN": 0.09, "HISS": 0.03, "r²SCAN": 0.01}, "emitted_light_eV": {"HSE06": 0.42, "DD-r²SCAN": 0.59, "HISS": 0.34, "r²SCAN": 0.21}, "absorbed_light_that_frees_the_carrier_eV": {"HSE06": 2.21, "DD-r²SCAN": 2.44, "HISS": 2.27, "r²SCAN": 1.82}, "direct_multiphonon_cross_section_at_300_K_cm²": {"HSE06": 5.8e-21, "DD-r²SCAN": 1.7e-21, "HISS": 9.2e-21, "r²SCAN": 1.5e-20}, "its_range_among_the_hybrids_in_decades": 0.7, "in_HSE06": {"coupling_eV_per_u½Å": 0.0018, "coupling_taken_at": "Rh_Zr(-3)", "Sommerfeld_factor_at_300_K": 0.00028, "coefficient_at_300_K_cm³_per_s": 3.9e-14, "cross_section_cm²": {"150 K": 3.6e-22, "450 K": 2.3e-20}, "its_activation_energy_near_300_K_eV": 0.09}}, "hole_capture": {"reaction": "Rh_Zr(-3) + h⁺ → Rh_Zr(-2)", "centre": "attractive", "energy_released_eV": {"HSE06": 4.0, "DD-r²SCAN": 4.52, "HISS": 4.86, "r²SCAN": 3.16}, "barrier_rests_on_an_extended_curve_in": "HSE06 and r²SCAN", "barrier_on_the_curves_eV": {"HSE06": "over 2.5", "DD-r²SCAN": "over 2.5", "HISS": "over 2.5", "r²SCAN": 1.81}, "Marcus's_barrier_eV": {"HSE06": "over 2.5", "DD-r²SCAN": "over 2.5", "HISS": "over 2.5", "r²SCAN": 1.7}, "emitted_light_eV": {"HSE06": 3.08, "DD-r²SCAN": 3.57, "HISS": 3.87, "r²SCAN": 2.33}, "its_width_at_0_K_eV": {"HSE06": 0.49, "DD-r²SCAN": 0.5, "HISS": 0.51, "r²SCAN": 0.47}, "absorbed_light_that_frees_the_carrier_eV": {"HSE06": 4.87, "DD-r²SCAN": 5.42, "HISS": 5.8, "r²SCAN": 3.95}, "doubts_on_the_cross_section": "In HSE06 the capture releases over three times its relaxation energy, where one vibration gives far too little, and other routes usually take over. An attractive centre often captures much faster through its hydrogen-like states.", "direct_multiphonon_cross_section_at_300_K_cm²": {"HSE06": "under 1e-24", "DD-r²SCAN": "under 1e-24", "HISS": "under 1e-24", "r²SCAN": "under 1e-24"}, "in_HSE06": {"coupling_eV_per_u½Å": 0.0041, "coupling_taken_at": "Rh_Zr(-2)", "Sommerfeld_factor_at_300_K": 39.0}}, "agreement_between_methods": {"the_level_lies": {"in the gap's upper half": "HSE06, DD-r²SCAN, HISS and r²SCAN"}, "the_lower_barrier_on_the_curves_is": {"the electron's": "HSE06, DD-r²SCAN, HISS and r²SCAN"}, "the_electron's_capture_is": {"inverted": "HSE06, DD-r²SCAN, HISS and r²SCAN"}, "the_hole's_capture_is": {"inverted": "HSE06, DD-r²SCAN, HISS and r²SCAN"}, "range_of_λ_among_the_hybrids_as_percent_of_its_mean": 8}, "atoms_in_HSE06": {"orbital_that_takes_the_carrier": "By Löwdin's projections at x = 0.5 and one k-point, which can make like atoms differ, it has 86% on Rh1 (mostly d), and 0% on the half of the atoms that is furthest from the defect.", "bonds_and_near_distances_that_change_most_Å_from_-2_to_-3": ["Zr1–Rh1 2.908 → 2.718", "Zr1–O7 2.155 → 2.246", "O4–Zr3 2.244 → 2.159", "O3–Rh1 2.037 → 2.115", "O6–Zr1 2.259 → 2.319", "Zr2–O8 2.371 → 2.430"], "columns": "atom | place at x = 0, in Å from the defect's middle | move to x = 1, in Å | moments at x = 0 and 1, in μB | Bader charges likewise", "nearest_atoms": ["Rh1 | 0.00 0.00 0.00 | 0.07 -0.04 0.10 | 0.88 0.00 | 1.11 0.64", "O1 | -0.89 -1.77 -0.11 | 0.01 -0.01 -0.03 | 0.00 0.00 | -1.23 -1.24", "O2 | 1.05 1.60 0.69 | 0.02 0.03 0.03 | 0.00 0.00 | -1.31 -1.31", "O3 | -1.49 0.99 -0.97 | 0.00 -0.02 0.06 | 0.01 0.00 | -1.25 -1.27", "O4 | 1.48 -1.12 0.93 | 0.11 -0.05 -0.01 | 0.00 0.00 | -1.31 -1.31", "Zr1 | -0.15 -2.26 1.83 | -0.02 0.09 -0.06 | 0.01 0.00 | 2.70 2.63", "O5 | -1.33 -0.72 2.56 | -0.11 -0.09 0.13 | 0.02 0.00 | -1.35 -1.34", "Zr2 | -2.06 0.35 -2.91 | 0.03 -0.01 0.04 | 0.00 0.00 | 2.71 2.71", "Zr3 | 2.51 -2.61 -0.40 | -0.01 0.00 -0.01 | 0.00 0.00 | 2.73 2.73", "O6 | 0.98 -3.80 0.63 | 0.00 -0.01 -0.01 | 0.00 0.00 | -1.39 -1.39", "O7 | 0.55 -3.72 3.25 | 0.01 0.03 0.00 | 0.00 0.00 | -1.40 -1.40", "O8 | -3.29 1.44 -4.62 | -0.01 0.01 0.00 | 0.00 0.00 | -1.40 -1.40"]}, "curves_in_HSE06": {"columns": "x | Q in u½Å | the cell's energy in eV above its own minimum, of Rh_Zr(-2) | of Rh_Zr(-3). Brackets mark a point that the curve leaves out, as one charge's electrons are changing their state there or before it, and a dash one that wasn't obtained.", "points": ["-1.94 | -4.65 | 2.610 | (4.769)", "-1.45 | -3.45 | 1.410 | 3.332", "-0.96 | -2.29 | 0.607 | 2.185", "-0.47 | -1.12 | 0.142 | 1.263", "0.00 | 0.00 | 0.000 | 0.606", "0.25 | 0.60 | 0.040 | 0.347", "0.50 | 1.19 | 0.160 | 0.157", "0.75 | 1.79 | 0.361 | 0.040", "1.00 | 2.39 | 0.645 | 0.000", "1.47 | 3.51 | 1.410 | 0.149", "1.94 | 4.62 | 2.486 | 0.613", "2.40 | 5.72 | 3.881 | 1.413", "2.86 | 6.85 | (5.667) | 2.614"]}, "repeats": {"HSE06_in_72_sites_at_one_k_point": {"level_above_valence_band_eV": 3.95, "distance_u½Å": 2.32, "relaxation_energies_eV": [0.91, 0.88], "barriers_eV": {"electron": 0.07, "hole": "over 2.5"}, "sum_of_that_cell's_own_two_relaxation_energies_at_those_structures_eV": {"HSE06 in our DFT code": 1.12, "HSE06 in VASP 6.6.1, at 600 eV": 1.119, "the RPA on HSE06's orbitals, in our DFT code, for which one k-point is rough, above all in a narrow gap": 1.135}}, "HSE06_in_288_sites_at_one_k_point": {"level_above_valence_band_eV": 3.98, "distance_u½Å": 2.52, "relaxation_energies_eV": [0.92, 0.88], "barriers_eV": {"electron": 0.06, "hole": "over 2.5"}, "cross_sections_at_300_K_cm²": {"electron": 5.3e-21, "hole": "under 1e-24"}}}, "host_crystal": {"primitive_cell_Å": ["5.1534 0.0000 -0.0098", "0.0000 5.2249 0.0000", "-0.8617 0.0000 5.2606"], "supercell_matrix": [[-1, -2, -1], [1, -2, 1], [-2, 1, 1]], "nearest_image_Å": 12.5, "means_over_directions_in_r²SCAN": {"optical_permittivity": 4.86, "static_permittivity": 20.1, "mean_longitudinal_optical_phonon_meV": 87}, "masses_of_one_band_and_valley_in_HSE06": {"electron": {"density_of_states": 3.1, "harmonic_mean": 1.4}, "hole": {"density_of_states": 3.3, "harmonic_mean": 2.6}}}, "notes_on_the_results": {"notes_with_values_in_HSE06_unless_they_name_another_method": ["Rh_Zr(-2) is never the lowest charge (a negative U), by at least 0.00 eV: -1 and -3 are equal at 4.02 eV from the valence band's edge."]}, "run_times": ["HSE06 relaxation and search for lower electronic states in our DFT code, 3 runs (144 atoms): 33 to 45 s each on one H200.", "HSE06 in our DFT code: both charges' relaxations, the points of both curves, and the searches for lower electronic states, 3 runs (72 to 288 atoms): 120 to 706 s each on one H200.", "HSE06 relaxation of the perfect supercell, and band edges in the primitive cell, in our DFT code, 3 runs (72 to 288 atoms): 16 to 21 s each on one H200.", "HSE06 electron–phonon couplings with the band edges in our DFT code, 2 runs (144 to 288 atoms): 135 to 549 s each on one H200.", "DD-r²SCAN in our DFT code: both charges' relaxations, the points of both curves, and the searches for lower electronic states (144 atoms): 295 s on one H200.", "DD-r²SCAN relaxation of the perfect supercell, and band edges in the primitive cell, in our DFT code (144 atoms): 24 s on one H200.", "HISS in our DFT code: both charges' relaxations, the points of both curves, and the searches for lower electronic states (144 atoms): 333 s on one H200.", "HISS relaxation of the perfect supercell, and band edges in the primitive cell, in our DFT code (144 atoms): 33 s on one H200.", "r²SCAN in our DFT code: both charges' relaxations, the points of both curves, and the searches for lower electronic states (144 atoms): 995 s on 32 vCPUs (AMD EPYC).", "r²SCAN relaxation of the perfect supercell, and band edges in the primitive cell, in our DFT code (144 atoms): 12 s on 32 vCPUs (AMD EPYC).", "two points in the RPA on HSE06's orbitals in our DFT code, in the small cell, 2 runs (72 atoms): 108 to 167 s each on one H200."]}